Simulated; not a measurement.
{"formula": "AgVO3", "space_group": "Cm", "property": "point defect", "of": {"defect": "Cl on O's site", "site": ["O", "2a", 0.4279, 0, 0.8517]}, "method": {"name": "r²SCAN supercell at one k-point, searched from several starting structures in PBEsol, relaxed in VASP, given its energies by single points in our DFT code, corrected for its size, and set against HSE06's band edges", "program": "VASP 6.6.1 for the supercells' structures, with our DFT code for their energies, our DFT code for the band edges and the permittivity, and pydefect 0.10.1 for the correction", "known_error": "Twenty donors' levels were 0.15 eV from measured ones on average, but the seven deeper than 0.1 eV were 0.4 off and the worst 1.4; formation energies were 0.5 eV off for Schottky and Frenkel pairs, nearly all in halides, and a like calculation of neutral oxygen vacancies was 0.8 eV off. All those tests but the oxygen vacancies' had VASP's energies for the supercells, and not our DFT code's. The cells weren't relaxed again in our DFT code, which would usually change the energies only slightly. A capture's relaxation and emission peak are more sensitive to that."}, "notes": ["The remaining notes are on the crystal's structure and ground state.", "r²SCAN puts Cu's and Ag's filled d levels too high, so such a compound's gap is typically 0.8 to 1.5 eV too narrow, and can close."], "caution": "Some of these results are doubtful; see the notes after them.", "structure": {"cell": {"a": 18.106, "b": 3.553, "c": 8.012, "beta": 104.64}, "sites": [["Ag", "2a", 0, 0, 0], ["Ag", "2a", 0.0988, 0, 0.7311], ["Ag", "2a", 0.2973, 0, 0.9079], ["Ag", "2a", 0.5508, 0, 0.3697], ["V", "2a", 0.2294, 0, 0.4303], ["V", "2a", 0.4205, 0, 0.6383], ["V", "2a", 0.6772, 0, 0.0944], ["V", "2a", 0.8719, 0, 0.3021], ["O", "2a", 0.1428, 0, 0.4645], ["O", "2a", 0.2005, 0, 0.1529], ["O", "2a", 0.2894, 0, 0.6247], ["O", "2a", 0.3601, 0, 0.3651], ["O", "2a", 0.4279, 0, 0.8517], ["O", "2a", 0.5129, 0, 0.6302], ["O", "2a", 0.5852, 0, 0.104], ["O", "2a", 0.6712, 0, 0.8814], ["O", "2a", 0.7389, 0, 0.3607], ["O", "2a", 0.8126, 0, 0.1024], ["O", "2a", 0.8989, 0, 0.575], ["O", "2a", 0.9587, 0, 0.27]], "relaxed_in": "r²SCAN", "starting_structure": "a calculated one from the Materials Project"}, "values": {"host_band_gap_eV": 2.85, "stable_charges": [1, 0], "further_charges_may_be_stable": true, "transition_levels": [{"charges": "+1/0", "above_valence_band_eV": 1.5, "below_conduction_band_eV": 1.35}], "formation_energy_with_fermi_level_at_valence_band_top_eV": {"+1": -0.32, "0": 1.18, "-1": 4.97}, "formation_energy_with_fermi_level_in_mid_gap_eV": 1.1, "growth_for_these_energies": {"chemical_potentials_from_elements_at_0_K_eV": {"Cl": -1.28, "O": -1.05}, "in_equilibrium_with": ["elemental Ag", "solid AgV₃O₈ from the Materials Project", "solid AgCl from the Materials Project"]}, "unpaired_electrons": {"+1": 0, "0": 1}, "capture_of_a_carrier": {"charge_before": 0, "captures": "hole", "zero_phonon_line_eV": 1.5, "relaxation_energy_eV": 0.47, "mean_phonon_energy_meV": 74, "huang_rhys_factor": 6.4, "classical_barrier_to_nonradiative_capture_eV": 0.55, "emission_peak_if_radiative_eV": 1.03, "emission_width_at_300_K_eV": 0.47}}, "ground_state": {"method": "r²SCAN", "program": "our DFT code", "energy_above_hull_meV_per_atom": 0, "magnetic_order": "none"}, "notes_on_the_results": {"notes": ["Charges from +1 to −1 were calculated, in a supercell of 80 atoms whose images lie 10.5 Å apart. There, at one mean-value k-point, away from Γ, VASP relaxed eleven defect structures with PBEsol, and then, with r²SCAN, the best at each charge that the defect held. A relaxation stops, often at its first step in the second functional, once it is predicted to gain under 4 meV more in the first or 8 meV in the second, and that gain is counted. One that runs out of steps may have up to 50 meV left. The size correction (after Kumagai and Oba) uses a static permittivity of 11 to 22 by axis. Of three sites it is on the one that is lowest at a charge of +1, by 0.32 and 2.40 eV in PBEsol. Its other charges were started only there, and on another site its levels may differ. Of the twelve sites that O has, only three were calculated.", "Aligned by the mean electrostatic potential, HSE06's valence-band top lies 0.70 eV below r²SCAN's, and its conduction-band bottom 0.45 eV above r²SCAN's, whose gap is 1.70 eV with the supercell's settings. Unless it is said below, a deep level stays put while those edges move, so its depth changes by that edge's shift.", "The formation energies and levels are from single points in our DFT code with r²SCAN, at the same k-point, on the structures that VASP relaxed: the perfect cell's and the defect's at charges of +1, 0 and −1. The elements' energies are our DFT code's too, as the chemical potentials are. The structures, the spins, the orbitals that decide which states count and the relaxation that follows a capture are VASP's. So are r²SCAN's own gap and band edges above, and the energy by which the perfect crystal traps a carrier, which therefore compares only roughly with the energies here.", "At a charge of +1, it has 1 V at 2.35 Å, 3 Ag at 2.50 to 2.67 Å and 1 O at 2.84 Å, where O had 1 V at 1.68 Å, 3 Ag at 2.34 to 2.52 Å and 1 O at 2.70 Å, and lies 0.4 Å off the site. At a charge of 0, with one unpaired electron and 78% of the atoms' spin on one V, it has 1 V at 2.40 Å, 3 Ag at 2.49 to 2.65 Å and 1 O at 2.88 Å, where O had 1 V at 1.68 Å, 3 Ag at 2.34 to 2.52 Å and 1 O at 2.70 Å, and lies 0.5 Å off the site.", "By these energies the crystal can't form from O₂ at 1000 K and 1 bar (−1.10 eV for O), so the growth that needs the least of that gas is taken, whether or not it is the best.", "At a charge of 0 the defect can capture a hole from the valence-band top, which frees 1.50 eV. The atoms then move, by 1.4 amu^½ Å in mass-weighted distance, and give 0.47 eV to phonons, so the emission peaks at 1.03 eV. Of that relaxation, 0.18 eV is the correction for the cell's size, mostly for the ions' polarisation beyond it. The motion and its forces are only those within the cell. By the forces that set off that motion, the phonons' mean energy is 74 meV, and so the Huang–Rhys factor is 6.4. That makes the band 0.44 eV wide at half its height in the cold, and 0.47 eV at 300 K. The two states' parabolas cross 0.55 eV up, which is the classical barrier to capture without light. Any error in HSE06's gap passes into these energies. Stiff modes rule the phonons' mean energy, so the Huang–Rhys factor is a lower bound. The hole is taken from its band's edge, though by this method it first traps itself in this crystal, by perhaps 0.25 eV, which would lower the zero-phonon line by as much. In our tests in GaN, this method's emission peaks were 0.15 to 0.9 eV too low.", "At a charge of −1 the extra electrons spread widely from each of the search's usual starting structures that settled in PBEsol, whose conduction band lies too low. A DX centre isn't ruled out.", "With the Fermi level less than 0.32 eV above the valence-band top its energy is below zero, so it would form until it had pushed the Fermi level back. The supercell's shape and volume were held, and the strain around this Cl reaches its images, so the formation energies may be too high or too low.", "At a charge of −1, where it isn't stable, the last carriers may be the band's own, which only so small a cell holds near the defect. Only the nearest neighbours are listed, so longer bonds may be left out. In such a compound of V, HSE06's gap may be too wide as well as too narrow, and the levels' depths err with it. The edges' error also passes into the formation energies of charged states, and of those with a shallow or localised carrier."]}, "run_times": {"this_property": ["Our DFT code, r²SCAN single point, 5 runs: from 25 s (20 atoms, 60 k-points) to 2.2 min (80 atoms, 1 k-point, spin-polarised) on 4 vCPUs, summing to 4.5 min.", "Our DFT code, HSE06 single point with band energies (20 atoms, 60 k-points, bands at 4 k-points): 3.6 min on 16 vCPUs (AMD EPYC).", "Our DFT code, r²SCAN single point with band energies (20 atoms, 96 k-points, bands at 4 k-points): 27 s on 4 vCPUs (AMD EPYC).", "Our DFT code, r²SCAN DFPT Γ-point phonons, permittivity and Born charges with their ground state (20 atoms, 80 k-points, further k-points of its own for the field's response): 7 s on one H100 GPU.", "pydefect, finite-size charge corrections, 13 runs: 2 to 3 s each on 4 vCPUs, summing to 29 s.", "Its runs, timed or not, include those on the perfect crystal, and any on an element, but not those behind its hull of competing phases."]}}